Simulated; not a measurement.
{"formula": "BaScTe2F", "space_group": "P4/mmm", "property": "band gap", "method": {"name": "HSE06, without phonons or spin–orbit coupling, but for the values that name the coupling", "program": "dft", "known_error": "In our tests on 27 semiconductors to which it gave under 1 eV, HSE06 missed the measured gap by 0.2 eV on average."}, "notes": ["The change that spin–orbit coupling makes to the gap is from HSE06 made self-consistent with it."], "structure": {"cell": {"a": 5.786, "c": 4.179}, "sites": [["Ba", "1a", 0, 0, 0], ["Sc", "1d", 0.5, 0.5, 0.5], ["Te", "2e", 0, 0.5, 0.5], ["F", "1c", 0.5, 0.5, 0]], "relaxed_in": "r²SCAN+rVV10", "starting_structure": "a calculated one from the Alexandria database"}, "values": {"band_gap_eV": 0.88, "gap_type": "direct", "valence_top_at": "Γ", "conduction_bottom_at": "Γ", "least_direct_gap_eV": 0.88, "band_gap_with_spin_orbit_eV": 0.86, "least_direct_gap_with_spin_orbit_eV": 0.86}, "ground_state": {"method": "r²SCAN+rVV10", "program": "dft", "energy_above_hull_meV_per_atom": 55, "band_gap_eV": 0.46, "band_gap_with_spin_orbit_eV": 0.44, "magnetic_order": "none"}, "run_times": {"this_property": ["HSE06 single point with band energies (5 atoms, 175 k-points, bands at 2 k-points): 17 s on 16 vCPUs (AMD EPYC).", "HSE06 single point (5 atoms, 36 k-points): 6 s on 16 vCPUs (AMD EPYC).", "HSE06+SOC single point (5 atoms, 36 k-points): 28 s on 16 vCPUs (Intel Xeon).", "Together these used 14 vCPU-minutes."]}}